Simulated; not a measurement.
{"formula": "Rb4CaMn3F12", "space_group": "Im-3m", "property": "altermagnetism and spin splitting", "method": {"name": "r²SCAN+U (U = 1.7 eV on Mn)", "program": "dft", "known_error": "Its classing of a given order agreed with a second analysis for all 137 antiferromagnets in our tests, so it is as sure as the calculated order and structure."}, "notes": ["In the calculated order, spins are opposed in all of the Mn–Mn pairs at 4.29 Å and in none at 6.07 Å. The real crystal's pattern can be another.", "The remaining notes are on the crystal's structure and ground state.", "In our tests on five chlorides and bromides, the gap in r²SCAN with a U was up to 1.5 eV too narrow. We have tested no fluoride, whose gap may be several eV too narrow.", "r²SCAN+U can choose the wrong magnetic order, or give one to a crystal that really has none."], "values": {"is_altermagnet": false, "largest_spin_moment_within_a_sphere_μB": 4.23}, "structure": {"cell": {"a": 8.587}, "sites": [["Rb", "8c", 0.25, 0.25, 0.25], ["Ca", "2a", 0, 0, 0], ["Mn", "6b", 0, 0.5, 0.5], ["F", "12d", 0.25, 0, 0.5], ["F", "12e", 0.2574, 0, 0]], "relaxed_in": "r²SCAN+U (U = 1.7 eV on Mn)", "starting_structure": "a calculated one from the Alexandria database"}, "ground_state": {"method": "r²SCAN+U", "program": "dft", "energy_above_hull_meV_per_atom": 2, "magnetic_order": "antiferromagnetic"}, "notes_on_the_results": {"notes": ["It isn't an altermagnet, since a translation takes one spin's atoms to the other's, which makes the two spins' bands the same at every k-point. None of the orders that were searched is one."]}}